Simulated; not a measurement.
{"formula": "ZnZrN2", "space_group": "P3m1", "property": "point defect", "of": {"defect": "N vacancy", "site": ["N", "1c", "2/3", "1/3", 0.1898]}, "method": {"name": "HSE06 supercell at one k-point, with the atoms held where r²SCAN left them after a search in PBEsol, and corrected for its size", "program": "VASP 6.6.1, with our DFT code for the band gap and the permittivities, and pydefect 0.10.1 for the correction", "known_error": "Seven anion vacancies' levels were 0.5 eV from measured ones on average."}, "notes": ["The remaining notes are on the crystal's structure and ground state.", "The gap in r²SCAN is typically 20 to 30% too narrow, by our tests."], "caution": "Some of these results are doubtful; see the notes after them.", "values": {"host_band_gap_eV": 3.21, "stable_charges": [3, 2, 1, 0, -1, -3], "further_charges_may_be_stable": true, "transition_levels": [{"charges": "+3/+2", "above_valence_band_eV": 0.69, "below_conduction_band_eV": 2.52}, {"charges": "+2/+1", "above_valence_band_eV": 0.83, "below_conduction_band_eV": 2.38}, {"charges": "+1/0", "above_valence_band_eV": 2.61, "below_conduction_band_eV": 0.59}, {"charges": "0/-1", "above_valence_band_eV": 2.76, "below_conduction_band_eV": 0.45}, {"charges": "-1/-3", "above_valence_band_eV": 3.01, "below_conduction_band_eV": 0.2}]}, "structure": {"cell": {"a": 3.279, "c": 5.274}, "sites": [["Zn", "1a", 0, 0, 0], ["Zr", "1b", "1/3", "2/3", 0.4479], ["N", "1a", 0, 0, 0.6332], ["N", "1c", "2/3", "1/3", 0.1898]], "relaxed_in": "r²SCAN", "starting_structure": "a calculated one from the Materials Project"}, "ground_state": {"method": "r²SCAN", "program": "our DFT code", "energy_above_hull_meV_per_atom": 0, "magnetic_order": "none"}, "notes_on_the_results": {"notes": ["Charges from +3 to −3 were calculated, in a supercell of 72 atoms whose images lie 9.8 Å apart. There, at one mean-value k-point, away from Γ, VASP relaxed 17 defect structures with PBEsol, and then, with r²SCAN, the best at each charge that the defect held. A relaxation stops, often at its first step in the second functional, once it is predicted to gain under 4 meV more in the first or 8 meV in the second, and that gain is counted. One that runs out of steps may have up to 50 meV left. The size correction (after Kumagai and Oba) uses a static permittivity of 14 to 48 by axis. Of two sites it is on the one that is lowest at a charge of +3, by 0.44 eV in PBEsol. Its other charges were started only there, and on another site its levels may differ.", "VASP then ran HSE06 on seven of the defect's structures and on the perfect cell, with the atoms held. Those are the states that were stable in r²SCAN or might become so, and the hybrid hasn't tested any other charge. The valence-band top is the perfect cell's highest level, moved by r²SCAN's step from its k-point to the true top, and the gap of 3.2 eV is HSE06's by our DFT code.", "As the Fermi level rises through the gap, the defect's charge goes from +3 to +2, then +1, then 0, then −1, then −3. (+3/+2) lies 0.69 eV above the valence-band top and 2.52 eV below the conduction-band bottom. (+2/+1) lies 0.83 eV above the valence-band top and 2.38 eV below the conduction-band bottom. (+1/0) lies 2.61 eV above the valence-band top and 0.59 eV below the conduction-band bottom. (0/−1) lies 2.76 eV above the valence-band top and 0.45 eV below the conduction-band bottom. (−1/−3) lies 3.01 eV above the valence-band top and 0.20 eV below the conduction-band bottom. It takes more than one electron at once, but there the charge −2 lies 0.01 eV higher, so near that a negative U isn't shown.", "Counting from the valence-band top, the study from r²SCAN's energies, in the same gap, has (+3/+2) at 0.75 eV; (+2/+1) at 0.87 eV; (+1/0) at 2.48 eV; (0/−1) at 2.64 eV; (−1/−2) at 2.90 eV. Not all of that study's levels are settled.", "At a charge of +3, its 3 nearest Zn (at first 2.14 Å away) move about 0.45 Å outwards, and its 3 nearest Zr (at first 2.33 Å away) move about 0.15 Å outwards. At a charge of +2, with one unpaired electron and 59% of the atoms' spin on five Zr and three Zn, its 3 nearest Zn (at first 2.14 Å away) move about 0.25 Å outwards, and its 3 nearest Zr (at first 2.33 Å away) move about 0.1 Å outwards. At a charge of +1, its 3 nearest Zn (at first 2.14 Å away) move about 0.05 Å inwards, and its 3 nearest Zr (at first 2.33 Å away) move about 0.1 Å outwards. At a charge of 0, with one unpaired electron and 71% of the atoms' spin on four Zr and two Zn, its 3 nearest Zn (at first 2.14 Å away) move about 0.1 Å inwards, and its 3 nearest Zr (at first 2.33 Å away) move about 0.1 Å outwards. At a charge of −1, its 3 nearest Zn (at first 2.14 Å away) move about 0.15 Å inwards, and its 3 nearest Zr (at first 2.33 Å away) move about 0.05 Å outwards.", "That near the conduction-band bottom, and at so high a charge, (−1/−3) may not lie in the gap at all, given the error of the correction for the cell's size. Not every starting structure settled in the search for a distortion that traps an electron at a charge of +3, so a lower state at a charge of +2 may have been missed.", "The study in r²SCAN has these doubts, which the hybrid hasn't tested. With the Fermi level at the valence-band top, Zn on N's site and a distant vacancy of Zn together cost 1.2 eV less, so there this vacancy may turn into such a pair.", "The charges +2 and 0 are stable by 0.07 eV at most, which is within this method's error, so they may not all be stable. HSE06 often makes so wide a gap too narrow, by a few tenths of an eV or, in the widest, by over 2 eV, so levels may lie further from one edge or both than is given, and one just inside the true gap may be missed."]}, "run_times": {"this_property": ["Our DFT code, r²SCAN single point (4 atoms, 240 k-points): 5 s on 4 vCPUs (AMD EPYC).", "Our DFT code, HSE06 single point with band energies, 2 runs (4 atoms, 240 k-points): 15 s (bands at 1 k-point) and 16 s (bands at 2 k-points) on 16 vCPUs (AMD EPYC).", "Our DFT code, r²SCAN single point with band energies (4 atoms, 450 k-points, bands at 4 k-points): 5 s on 4 vCPUs (AMD EPYC).", "Our DFT code, r²SCAN DFPT Γ-point phonons, permittivity and Born charges with their ground state (4 atoms, 240 k-points, further k-points of its own for the field's response): 20 s on 4 vCPUs (AMD EPYC).", "pydefect, finite-size charge corrections, 28 runs: 2 to 4 s each on 4 vCPUs, summing to 76 s.", "Its runs, timed or not, include those on the perfect crystal, and the semilocal search for the defect's structures."]}}